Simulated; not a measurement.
{"formula": "AgZnInSe3", "space_group": "Cm", "property": "surface energy and band edges", "of": {"face": "(1 0 0)", "terminations": ["AgSe, with In at 2.14 Å beneath it as cut", "ZnSe, with Se at 1.98 Å beneath it as cut"]}, "method": {"name": "r²SCAN+rVV10 on a slab", "program": "dft"}, "notes": ["The cut breaks 4.0 Ag–Se (2.63 Å) and 4.0 Zn–Se (2.40 Å) bonds per nm², for the two new faces together.", "The slab's two sides differ, so its energy and stress are their means, and any pair of numbers is in the order of the terminations.", "The slab is bare and stoichiometric. A learned potential (PET-OMat) chose its cut.", "The remaining notes are on the crystal's structure and ground state.", "r²SCAN+rVV10 puts Cu's and Ag's filled d levels too high, so such a compound's gap is typically 0.6 to 1.1 eV too narrow, and can close."], "caution": "Some of these results are doubtful; see the notes after them.", "structure": {"cell": {"a": 13.861, "b": 4.132, "c": 5.985, "beta": 115.6}, "sites": [["Ag", "2a", 0, 0, 0], ["Zn", "2a", 0.3405, 0, 0.3465], ["In", "2a", 0.6696, 0, 0.6629], ["Se", "2a", 0.1792, 0, 0.9424], ["Se", "2a", 0.496, 0, 0.2661], ["Se", "2a", 0.8344, 0, 0.5642]], "relaxed_in": "r²SCAN+rVV10", "starting_structure": "a calculated one, made by putting other elements into a structure from the Materials Project or the Crystallography Open Database and relaxing it with the learned potential PET-OMat", "slab": {"atoms": 24, "thickness_A": 25.0, "surface_cell": {"a": 4.13, "b": 5.98, "gamma": 90.0}}}, "values": {"mean_surface_energy_J_per_m2": null, "ionisation_energy_eV": null, "electron_affinity_eV": null}, "ground_state": {"method": "r²SCAN+rVV10", "program": "dft", "energy_above_hull_meV_per_atom": 18, "magnetic_order": "none"}, "notes_on_the_results": {"notes": ["As cut, the slab seems to have an electric field inside, from a polar cut or from charge that passes between its sides, and it wasn't relaxed. Another termination of this face needn't have one. Such a field tilts a slab's levels, and makes its energy depend on its thickness. So its figures are unreliable, and none is given as a value."], "on_the_method": {"known_error": "None applies, since it gives no value."}}, "run_times": {"this_property": ["The learned potential PET-OMat, first guess at the structure, which DFT may not use (6 atoms): 10 s on 4 vCPUs (Intel Xeon).", "The learned potential PET-OMat, screening and relaxations of candidate slabs, 5 runs (at most 128 atoms): from 32 s (1 face) to 3.4 min (15 faces) on 16 vCPUs (AMD EPYC), summing to 6.5 min.", "r²SCAN+rVV10 relaxation in a fixed cell (30 atoms, 8 k-points, cell with vacuum, 6 steps): 5 s on one H100 GPU.", "r²SCAN+rVV10 relaxation in a fixed cell (48 atoms, 8 k-points, cell with vacuum, 6 steps): 88 s on 16 vCPUs (AMD EPYC).", "r²SCAN+rVV10 single point, 5 runs: from 25 s (6 atoms, 204 k-points) to 78 s (30 atoms, 15 k-points, cell with vacuum) on 4 vCPUs, summing to 3.2 min.", "r²SCAN+rVV10 single point, 17 runs: from 16 s (30 atoms, 6 k-points, cell with vacuum) to 5.5 min (48 atoms, 56 k-points, cell with vacuum) on 16 vCPUs (AMD EPYC), summing to 28 min.", "r²SCAN+rVV10 single point with band energies (48 atoms, 15 k-points, bands at 22 k-points, cell with vacuum): 2.4 min on 16 vCPUs (AMD EPYC).", "r²SCAN+rVV10 single point with band energies, 2 runs (6 atoms, 135 k-points, bands at 1 k-point): 11 to 14 s each on 4 vCPUs (AMD EPYC).", "HSE06 single point with band energies (6 atoms, 135 k-points, bands at 1 k-point): 40 s on 16 vCPUs (AMD EPYC).", "HSE06 single point, 2 runs: 59 s (6 atoms, 135 k-points) and 13 min (30 atoms, 6 k-points, cell with vacuum) on 16 vCPUs (AMD EPYC).", "Together these used 14 vCPU-hours and 5 s of an H100.", "These runs were for 6 cuts of its faces together."]}}